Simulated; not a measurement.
{"formula": "Y3Ag4AlS8", "space_group": "C2/m", "property": "relaxed structure and formation energy", "method": {"name": "r²SCAN+rVV10", "program": "dft"}, "notes": ["The hull is built from a list of measured and predicted phases of these elements, in the same method. Most of those were relaxed by a learned potential and then loosely by DFT, which in a few left the potential's cell as it was.", "In our tests the cohesive energies of 22 transition metals missed by 0.4 eV per atom on average, and a compound carries its elements' errors in proportion.", "A label such as Ag1 counts that element's sites, in the structure's order.", "Our list of phases has no other structure of this formula, so none was compared.", "r²SCAN+rVV10 puts Cu's and Ag's filled d levels too high, so such a compound's gap is typically 0.6 to 1.1 eV too narrow, and can close."], "caution": "Some of these results are doubtful; see the notes after them.", "values": {"formation_energy_eV_per_atom": -1.313, "energy_above_hull_meV_per_atom": 89, "cohesive_energy_eV_per_atom": 4.69, "band_gap_eV": 1.02, "density_g_per_cm3": 4.95, "volume_Å3_per_atom": 20.56, "magnetic_order": "none", "dimensions_of_bonding": 3, "is_polar": false, "nearest_neighbours_Å": {"Al–S": 2.41, "Ag–S": 2.51, "Y–S": 2.69}, "neighbours": {"Ag1": "6 S (2 at 2.51 and 4 at 3.18 Å, the nearest two 180° apart) [AgS₆ octahedron, uneven bonds, angles 87 to 93°]", "Ag2 and Ag3": "6 S at 2.60 to 2.88 Å [AgS₆ octahedron, uneven bonds, angles 73 to 107°]", "Y1 and Y2": "6 S at 2.69 to 2.77 Å [YS₆ octahedron, angles 76 to 104°]", "Al": "6 S (4 at 2.41 and 2 at 2.79 Å) [AlS₆ octahedron, uneven bonds]", "S1": "3 Ag (1 at 2.51 and 2 at 2.86 Å), 2 Y at 2.73 Å and 1 Al at 2.79 Å", "S2": "3 Ag (1 at 2.61 and 2 at 2.88 Å) and 3 Y (1 at 2.69 and 2 at 2.71 Å)", "S3": "1 Al at 2.41 Å, 3 Ag (1 at 2.60, 1 at 2.87 and 1 at 3.18 Å) and 2 Y at 2.74 and 2.77 Å"}, "shortest_distances_of_other_pairs_Å": {"Ag–Y": 3.77, "Ag–Al": 3.77, "Ag–Ag": 3.89, "Y–Y": 3.89, "Y–Al": 3.89}, "lowest_mixture_of_other_formulas": [{"formula": "YAgS2", "space_group": "P-42_1m", "share_of_atoms": 0.75, "formation_energy_eV_per_atom": -1.57, "structure_is_by_analogy": true}, {"formula": "AgAlS2", "space_group": "I-42d", "share_of_atoms": 0.25, "formation_energy_eV_per_atom": -0.899, "structure_is_from": "the Materials Project"}], "energy_above_that_mixture_meV_per_atom": 89}, "structure": {"cell": {"a": 13.589, "b": 7.787, "c": 8, "beta": 128.98}, "sites": [["Ag", "2a", 0, 0, 0], ["Ag", "2b", 0, 0.5, 0], ["Ag", "4e", 0.25, 0.25, 0], ["Y", "2c", 0, 0, 0.5], ["Y", "4f", 0.25, 0.25, 0.5], ["Al", "2d", 0, 0.5, 0.5], ["S", "4i", 0.2371, 0, 0.2475], ["S", "4i", 0.2531, 0, 0.7388], ["S", "8j", 0.0051, 0.2806, 0.7173]], "relaxed_in": "r²SCAN+rVV10", "before_relaxation": {"source": "a calculated one from the Alexandria database", "space_group": "C2/m", "cell": {"a": 13.817, "b": 7.964, "c": 8.812, "beta": 122.32}, "sites": [["Ag", "2a", 0, 0, 0], ["Ag", "2b", 0, 0.5, 0], ["Ag", "4e", 0.25, 0.25, 0], ["Y", "2c", 0, 0, 0.5], ["Y", "4f", 0.25, 0.25, 0.5], ["Al", "2d", 0, 0.5, 0.5], ["S", "4i", 0.1024, 0, 0.3124], ["S", "4i", 0.4099, 0, 0.6822], ["S", "8j", 0.138, 0.2723, 0.6816]]}}, "notes_on_the_results": {"notes": ["DFT reaches this structure both by itself and after a learned potential has taken the relaxation's first steps. No distortion of lower symmetry was looked for, except any that an order of spins or orbitals brings, so the crystal may be unstable against one.", "The crystal's relaxation moved far from the starting structure.", "Through its 6 S, Ag1 shares edges with 6 Ag and 6 Y, and corners with 6 Al. Through their 6 S, Ag2 and Ag3 each share edges with 6 Ag, 4 Y and 2 Al, and corners with 6 Y. Through its 6 S, each Y shares edges with 6 Ag, 4 Y and 2 Al, and corners with 6 Ag. Through its 6 S, Al shares edges with 6 Ag and 6 Y, and corners with 6 Ag.", "The formation energy is relative to fcc Ag, hcp Y (ferromagnetic in r²SCAN+rVV10, unlike the real metal; the moments lower that metal by about 40 meV per Y atom), fcc Al and orthorhombic S₈.", "No moments survive from a start with parallel spins.", "Whether the band gap is direct is left open, since the calculated cell is nearly 4 copies of a smaller one, whose bands it folds together."], "on_the_method": {"known_error": "On compounds with a large volume per atom in our tests, it missed measured formation enthalpies by 0.06 eV per atom and volumes by 1.7% on average. Its competing phases and elements may have used any of our builds. Put on one zero, their energies agreed within 0.13 meV per atom in nine of ten, but about one magnetic run in fifty ended in another state."}}, "run_times": {"relaxation_and_ground_state": ["The learned potential PET-MAD, first guess at the structure, which DFT may not use (16 atoms): 17 s on 4 vCPUs (AMD EPYC).", "r²SCAN+rVV10 single point (16 atoms, 3×3×3 k-mesh, spin-polarised): 15 s on 4 vCPUs (AMD EPYC).", "r²SCAN+rVV10 single point, 2 runs (16 atoms): 8 s (3×3×3 k-mesh, spin-polarised) and 11 s (5×5×5 k-mesh) on 16 vCPUs (AMD EPYC).", "r²SCAN+rVV10 relaxation, 3 runs (16 atoms): from 4 s (24 k-points, 2 steps) to 14 s (16 k-points, 13 steps) on 16 vCPUs (AMD EPYC), summing to 30 s.", "r²SCAN+rVV10 single point with band energies, 2 runs (16 atoms, 3×3×3 k-mesh): 7 s (bands at 30 k-points) and 12 s (bands at 69 k-points) on 16 vCPUs (AMD EPYC).", "r²SCAN+rVV10 single point with band energies, 2 runs (16 atoms, 3×3×3 k-mesh): 10 s (bands at 6 k-points) and 12 s (bands at 10 k-points) on 4 vCPUs (AMD EPYC).", "Together these used 22 vCPU-minutes."]}}